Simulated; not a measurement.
{"formula": "Ag2AlS3", "space_group": "Imm2", "property": "Bader charges", "method": {"name": "r²SCAN, with Bader's analysis of the density", "program": "our DFT code", "known_error": "In our tests on over 100 crystals, our DFT code's and VASP's mean charges of an element differed by 0.01 e in the median, and by about 0.3 e at most, in perchlorates, where our DFT code's match a calculation with all the electrons."}, "notes": ["Sites are numbered by element in the order of the structure's list, and are given only where an element's atoms differ by 0.05 e or more.", "A Bader charge is not an oxidation state: in a salt it's usually smaller, and in an alloy it also counts how the atoms share the space.", "Our own script averages the atoms' charges, and gives any maximum of the density on a bond between two like atoms of a non-metal or metalloid to those atoms.", "Electrons between the atoms, as in an electride, count as an atom's unless the density has a maximum there."], "structure": {"cell": {"a": 3.71, "b": 11.72, "c": 5.994}, "sites": [["Ag", "4d", 0, 0.3376, 0], ["Al", "2a", 0, 0, 0.0189], ["S", "2b", 0, 0.5, 0.2958], ["S", "4d", 0, 0.1581, 0.2298]], "relaxed_in": "r²SCAN", "starting_structure": "a calculated one from the Alexandria database"}, "values": {"mean_charges_e": {"Ag": 0.49, "Al": 2.34, "S": -1.11}, "charges_of_unlike_sites_e": {"S1": -1.36, "S2": -0.98}, "mean_basin_volumes_Å3": {"Ag": 21.0, "Al": 5.3, "S": 27.7}}, "ground_state": {"method": "r²SCAN", "program": "our DFT code", "energy_above_hull_meV_per_atom": 85, "magnetic_order": "none"}, "run_times": {"this_property": ["Our DFT code, r²SCAN single point with Bader charges (6 atoms, 648 k-points): 28 s on 4 vCPUs (Intel Xeon)."]}}